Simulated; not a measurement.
{"material": "amorphous SiO₂ on GaN", "family": "amorphous insulators on GaN and silicon carbide", "design": {"channel": "GaN", "host": "Si", "guest": null, "share": 0.1, "nitrogen": 0}, "what": "one periodic stack of amorphous SiO₂ and GaN(0001), with two interfaces", "formula": "Ga120H18N120O89Si40", "method": "Quenched from the melt with the learned potential PET-MAD, and partly relaxed in r²SCAN with the channel's inner planes held. The barriers use this stack's line-up, HSE06 edges for the channel, and dielectric-dependent PBE0 edges for the vibrating glass. The channel is two mirrored halves, whose backs are capped with hydrogen and face each other across a gap.", "check_against_measurements": {"summary": "Barriers for holes were compared with 18 photoemission values from three groups, mostly of simple oxides on GaN. A change of insulator within one group's values was 0.63 eV off, against 1.03 eV for predicting no change, but among the metal oxides alone it was hardly better than predicting no change. Barriers for electrons failed the same check (1.6 eV off, no better than no change), and oxynitrides, the interface's own dipole and the other properties are unchecked.", "properties": {"barrier for holes": {"bar": "missed, with an error in a change of 0.63 eV, where 0.5 was allowed and predicting no change gives 1.03", "least_change_taken_as_resolved": "0.65 eV"}}, "failed": {"barrier for electrons": "an error in a change of 1.63 eV, against a bar of 0.50 and 1.60 for predicting no change"}}, "caveats": ["The hybrid's gaps of these glasses can miss those of real films by about 2 eV either way. Silica's is 9.9 eV against a measured 8.9 (Afanas'ev and Stesmans, 2000), and MgO's barriers on GaN are 2.3 eV for holes and 0.1 for electrons, against a measured 1.2 and 2.8 (Supardan and colleagues, 2019)."], "caution": "Some of these results are doubtful; see the notes after them.", "against_photoemission": "In this design's mean, the barrier for holes is 0.33 eV above the median of 2 series of measurements (whose values span 1.2 eV).", "quench_ps": 13.8, "barriers_ev": {"electrons": 3.475, "holes": 3.2}, "r2scan_gap_at_one_k_point_ev": 2.36, "largest_force_left_ev_angstrom": 0.083, "structure_from_learned_potential": {"lattice_angstrom": [[9.567, 5.524, 0.0], [-9.567, 5.524, 0.0], [0.0, 0.0, 46.902]], "sites_fractional": [["Ga", 0.0011, 0.5044, 0.6002], ["Ga", 0.1683, 0.8434, 0.5999], ["Ga", 0.9892, 0.9921, 0.5981], ["Ga", 0.1667, 0.3317, 0.598], ["Ga", 0.3322, 0.6687, 0.5933], ["Ga", 0.3339, 0.1679, 0.5972], ["Ga", 0.5016, 0.5027, 0.5917], ["Ga", 0.6656, 0.8351, 0.6028], ["Ga", 0.4966, 0.9968, 0.5972], ["Ga", 0.668, 0.3351, 0.5976], ["Ga", 0.8488, 0.6699, 0.5991], ["Ga", 0.8341, 0.1683, 0.5986], ["N", 0.1649, 0.6729, 0.5848], ["N", 0.3357, 0.0037, 0.5833], ["N", 0.1607, 0.1623, 0.5855], ["N", 0.3343, 0.5004, 0.5827], ["N", 0.5029, 0.8322, 0.5832], ["N", 0.5014, 0.3361, 0.5838], ["N", 0.6745, 0.67, 0.5879], ["N", 0.8254, 0.9987, 0.5848], ["N", 0.6654, 0.1663, 0.5854], ["N", 0.8346, 0.4979, 0.5839], ["N", 0.0027, 0.8365, 0.5831], ["N", 0.0005, 0.3339, 0.5846], ["Ga", 0.1645, 0.6678, 0.5431], ["Ga", 0.3331, 0.9994, 0.5427], ["Ga", 0.165, 0.1654, 0.5434], ["Ga", 0.3321, 0.4995, 0.5413], ["Ga", 0.5018, 0.8342, 0.5425], ["Ga", 0.5003, 0.332, 0.542], ["Ga", 0.6705, 0.6702, 0.5435], ["Ga", 0.8318, 0.9997, 0.5435], ["Ga", 0.6667, 0.1662, 0.5433], ["Ga", 0.8342, 0.4999, 0.543], ["Ga", 0.0012, 0.8341, 0.5426], ["Ga", 0.9995, 0.3334, 0.5434], ["N", 0.0, 0.5, 0.5292], ["N", 0.1667, 0.8333, 0.5292], ["N", 0.0, 0.0, 0.5292], ["N", 0.1667, 0.3333, 0.5292], ["N", 0.3333, 0.6667, 0.5292], ["N", 0.3333, 0.1667, 0.5292], ["N", 0.5, 0.5, 0.5292], ["N", 0.6667, 0.8333, 0.5292], ["N", 0.5, 0.0, 0.5292], ["N", 0.6667, 0.3333, 0.5292], ["N", 0.8333, 0.6667, 0.5292], ["N", 0.8333, 0.1667, 0.5292], ["Ga", 0.0, 0.5, 0.4875], ["Ga", 0.1667, 0.8333, 0.4875], ["Ga", 0.0, 0.0, 0.4875], ["Ga", 0.1667, 0.3333, 0.4875], ["Ga", 0.3333, 0.6667, 0.4875], ["Ga", 0.3333, 0.1667, 0.4875], ["Ga", 0.5, 0.5, 0.4875], ["Ga", 0.6667, 0.8333, 0.4875], ["Ga", 0.5, 0.0, 0.4875], ["Ga", 0.6667, 0.3333, 0.4875], ["Ga", 0.8333, 0.6667, 0.4875], ["Ga", 0.8333, 0.1667, 0.4875], ["N", 0.1667, 0.6667, 0.4738], ["N", 0.3333, 1.0, 0.4738], ["N", 0.1667, 0.1667, 0.4738], ["N", 0.3333, 0.5, 0.4738], ["N", 0.5, 0.8333, 0.4738], ["N", 0.5, 0.3333, 0.4738], ["N", 0.6667, 0.6667, 0.4738], ["N", 0.8333, 1.0, 0.4738], ["N", 0.6667, 0.1667, 0.4738], ["N", 0.8333, 0.5, 0.4738], ["N", 0.0, 0.8333, 0.4738], ["N", 1.0, 0.3333, 0.4738], ["Ga", 0.1667, 0.6667, 0.4321], ["Ga", 0.3333, 1.0, 0.4321], ["Ga", 0.1667, 0.1667, 0.4321], ["Ga", 0.3333, 0.5, 0.4321], ["Ga", 0.5, 0.8333, 0.4321], ["Ga", 0.5, 0.3333, 0.4321], ["Ga", 0.6667, 0.6667, 0.4321], ["Ga", 0.8333, 1.0, 0.4321], ["Ga", 0.6667, 0.1667, 0.4321], ["Ga", 0.8333, 0.5, 0.4321], ["Ga", 0.0, 0.8333, 0.4321], ["Ga", 1.0, 0.3333, 0.4321], ["N", 0.0, 0.5, 0.4184], ["N", 0.1667, 0.8333, 0.4184], ["N", 0.0, 0.0, 0.4184], ["N", 0.1667, 0.3333, 0.4184], ["N", 0.3333, 0.6667, 0.4184], ["N", 0.3333, 0.1667, 0.4184], ["N", 0.5, 0.5, 0.4184], ["N", 0.6667, 0.8333, 0.4184], ["N", 0.5, 0.0, 0.4184], ["N", 0.6667, 0.3333, 0.4184], ["N", 0.8333, 0.6667, 0.4184], ["N", 0.8333, 0.1667, 0.4184], ["Ga", 0.0, 0.5, 0.3767], ["Ga", 0.1667, 0.8333, 0.3767], ["Ga", 0.0, 0.0, 0.3767], ["Ga", 0.1667, 0.3333, 0.3767], ["Ga", 0.3333, 0.6667, 0.3767], ["Ga", 0.3333, 0.1667, 0.3767], ["Ga", 0.5, 0.5, 0.3767], ["Ga", 0.6667, 0.8333, 0.3767], ["Ga", 0.5, 0.0, 0.3767], ["Ga", 0.6667, 0.3333, 0.3767], ["Ga", 0.8333, 0.6667, 0.3767], ["Ga", 0.8333, 0.1667, 0.3767], ["N", 0.1667, 0.6667, 0.3631], ["N", 0.3333, 1.0, 0.3631], ["N", 0.1667, 0.1667, 0.3631], ["N", 0.3333, 0.5, 0.3631], ["N", 0.5, 0.8333, 0.3631], ["N", 0.5, 0.3333, 0.3631], ["N", 0.6667, 0.6667, 0.3631], ["N", 0.8333, 1.0, 0.3631], ["N", 0.6667, 0.1667, 0.3631], ["N", 0.8333, 0.5, 0.3631], ["N", 0.0, 0.8333, 0.3631], ["N", 1.0, 0.3333, 0.3631], ["H", 0.3333, 1.0, 0.3413], ["H", 0.1667, 0.1667, 0.3413], ["H", 0.3333, 0.5, 0.3413], ["H", 0.5, 0.8333, 0.3413], ["H", 0.6667, 0.6667, 0.3413], ["H", 0.6667, 0.1667, 0.3413], ["H", 0.8333, 0.5, 0.3413], ["H", 0.0, 0.8333, 0.3413], ["H", 1.0, 0.3333, 0.3413], ["Ga", 0.001, 0.5033, 0.0024], ["Ga", 0.1696, 0.8349, 0.998], ["Ga", 0.9956, 0.0009, 0.9998], ["Ga", 0.1787, 0.3367, 0.9966], ["Ga", 0.3349, 0.6666, 0.0018], ["Ga", 0.3311, 0.1632, 0.9977], ["Ga", 0.4881, 0.4928, 0.0002], ["Ga", 0.6615, 0.8305, 0.999], ["Ga", 0.5084, 0.9997, 0.0004], ["Ga", 0.6704, 0.3348, 0.0038], ["Ga", 0.8205, 0.6604, 0.9996], ["Ga", 0.8335, 0.1677, 0.0017], ["N", 0.1664, 0.6687, 0.0135], ["N", 0.3372, 0.9985, 0.0124], ["N", 0.1641, 0.1636, 0.0125], ["N", 0.3282, 0.5003, 0.016], ["N", 0.5006, 0.8321, 0.0147], ["N", 0.4991, 0.3292, 0.0129], ["N", 0.6567, 0.6598, 0.014], ["N", 0.8309, 0.9986, 0.0134], ["N", 0.6698, 0.1698, 0.016], ["N", 0.8368, 0.5041, 0.0152], ["N", 0.9954, 0.8319, 0.0103], ["N", 0.0046, 0.3373, 0.0126], ["Ga", 0.1674, 0.6674, 0.0554], ["Ga", 0.3345, 0.0002, 0.0544], ["Ga", 0.1667, 0.1671, 0.0545], ["Ga", 0.3323, 0.4996, 0.0561], ["Ga", 0.5006, 0.8333, 0.0556], ["Ga", 0.499, 0.3327, 0.0551], ["Ga", 0.6645, 0.6653, 0.0552], ["Ga", 0.8327, 0.9993, 0.0553], ["Ga", 0.6669, 0.1665, 0.0565], ["Ga", 0.8342, 0.5008, 0.0564], ["Ga", 0.9996, 0.8331, 0.0543], ["Ga", 0.002, 0.3342, 0.0548], ["N", 0.0, 0.5, 0.069], ["N", 0.1667, 0.8333, 0.069], ["N", 0.0, 0.0, 0.069], ["N", 0.1667, 0.3333, 0.069], ["N", 0.3333, 0.6667, 0.069], ["N", 0.3333, 0.1667, 0.069], ["N", 0.5, 0.5, 0.069], ["N", 0.6667, 0.8333, 0.069], ["N", 0.5, 0.0, 0.069], ["N", 0.6667, 0.3333, 0.069], ["N", 0.8333, 0.6667, 0.069], ["N", 0.8333, 0.1667, 0.069], ["Ga", 0.0, 0.5, 0.1107], ["Ga", 0.1667, 0.8333, 0.1107], ["Ga", 0.0, 0.0, 0.1107], ["Ga", 0.1667, 0.3333, 0.1107], ["Ga", 0.3333, 0.6667, 0.1107], ["Ga", 0.3333, 0.1667, 0.1107], ["Ga", 0.5, 0.5, 0.1107], ["Ga", 0.6667, 0.8333, 0.1107], ["Ga", 0.5, 0.0, 0.1107], ["Ga", 0.6667, 0.3333, 0.1107], ["Ga", 0.8333, 0.6667, 0.1107], ["Ga", 0.8333, 0.1667, 0.1107], ["N", 0.1667, 0.6667, 0.1244], ["N", 0.3333, 1.0, 0.1244], ["N", 0.1667, 0.1667, 0.1244], ["N", 0.3333, 0.5, 0.1244], ["N", 0.5, 0.8333, 0.1244], ["N", 0.5, 0.3333, 0.1244], ["N", 0.6667, 0.6667, 0.1244], ["N", 0.8333, 1.0, 0.1244], ["N", 0.6667, 0.1667, 0.1244], ["N", 0.8333, 0.5, 0.1244], ["N", 0.0, 0.8333, 0.1244], ["N", 1.0, 0.3333, 0.1244], ["Ga", 0.1667, 0.6667, 0.1661], ["Ga", 0.3333, 1.0, 0.1661], ["Ga", 0.1667, 0.1667, 0.1661], ["Ga", 0.3333, 0.5, 0.1661], ["Ga", 0.5, 0.8333, 0.1661], ["Ga", 0.5, 0.3333, 0.1661], ["Ga", 0.6667, 0.6667, 0.1661], ["Ga", 0.8333, 1.0, 0.1661], ["Ga", 0.6667, 0.1667, 0.1661], ["Ga", 0.8333, 0.5, 0.1661], ["Ga", 0.0, 0.8333, 0.1661], ["Ga", 1.0, 0.3333, 0.1661], ["N", 0.0, 0.5, 0.1798], ["N", 0.1667, 0.8333, 0.1798], ["N", 0.0, 0.0, 0.1798], ["N", 0.1667, 0.3333, 0.1798], ["N", 0.3333, 0.6667, 0.1798], ["N", 0.3333, 0.1667, 0.1798], ["N", 0.5, 0.5, 0.1798], ["N", 0.6667, 0.8333, 0.1798], ["N", 0.5, 0.0, 0.1798], ["N", 0.6667, 0.3333, 0.1798], ["N", 0.8333, 0.6667, 0.1798], ["N", 0.8333, 0.1667, 0.1798], ["Ga", 0.0, 0.5, 0.2215], ["Ga", 0.1667, 0.8333, 0.2215], ["Ga", 0.0, 0.0, 0.2215], ["Ga", 0.1667, 0.3333, 0.2215], ["Ga", 0.3333, 0.6667, 0.2215], ["Ga", 0.3333, 0.1667, 0.2215], ["Ga", 0.5, 0.5, 0.2215], ["Ga", 0.6667, 0.8333, 0.2215], ["Ga", 0.5, 0.0, 0.2215], ["Ga", 0.6667, 0.3333, 0.2215], ["Ga", 0.8333, 0.6667, 0.2215], ["Ga", 0.8333, 0.1667, 0.2215], ["N", 0.1667, 0.6667, 0.2351], ["N", 0.3333, 1.0, 0.2351], ["N", 0.1667, 0.1667, 0.2351], ["N", 0.3333, 0.5, 0.2351], ["N", 0.5, 0.8333, 0.2351], ["N", 0.5, 0.3333, 0.2351], ["N", 0.6667, 0.6667, 0.2351], ["N", 0.8333, 1.0, 0.2351], ["N", 0.6667, 0.1667, 0.2351], ["N", 0.8333, 0.5, 0.2351], ["N", 0.0, 0.8333, 0.2351], ["N", 1.0, 0.3333, 0.2351], ["H", 0.3333, 1.0, 0.2569], ["H", 0.1667, 0.1667, 0.2569], ["H", 0.3333, 0.5, 0.2569], ["H", 0.5, 0.8333, 0.2569], ["H", 0.6667, 0.6667, 0.2569], ["H", 0.6667, 0.1667, 0.2569], ["H", 0.8333, 0.5, 0.2569], ["H", 0.0, 0.8333, 0.2569], ["H", 1.0, 0.3333, 0.2569], ["Si", 0.9023, 0.3357, 0.71], ["O", 0.2125, 0.5259, 0.6813], ["Si", 0.1066, 0.7003, 0.936], ["O", 0.2584, 0.0895, 0.7672], ["O", 0.5918, 0.7983, 0.6399], ["O", 0.1124, 0.4685, 0.7651], ["O", 0.0688, 0.0545, 0.8107], ["O", 0.816, 0.3338, 0.8687], ["O", 0.517, 0.9845, 0.8961], ["O", 0.5704, 0.2435, 0.8874], ["O", 0.8326, 0.7889, 0.9166], ["O", 0.9535, 0.799, 0.6779], ["Si", 0.4617, 0.1497, 0.824], ["O", 0.3352, 0.0635, 0.9062], ["O", 0.4666, 0.126, 0.7324], ["Si", 0.396, 0.1626, 0.9349], ["Si", 0.2376, 0.6793, 0.6914], ["Si", 0.8109, 0.4863, 0.9485], ["O", 0.2709, 0.3672, 0.7553], ["Si", 0.7883, 0.8768, 0.9374], ["O", 0.2169, 0.378, 0.6354], ["O", 0.2342, 0.6837, 0.7259], ["O", 0.4178, 0.0416, 0.8509], ["O", 0.1723, 0.3303, 0.8069], ["O", 0.7894, 0.0038, 0.7372], ["Si", 0.6792, 0.1621, 0.9502], ["O", 0.7976, 0.3035, 0.6809], ["Si", 0.56, 0.7037, 0.744], ["O", 0.504, 0.6461, 0.8076], ["O", 0.8536, 0.1932, 0.9609], ["O", 0.1904, 0.8926, 0.803], ["O", 0.7576, 0.1169, 0.7844], ["Si", 0.2017, 0.0435, 0.7996], ["Si", 0.7332, 0.941, 0.7059], ["O", 0.7456, 0.2062, 0.9183], ["O", 0.2498, 0.6777, 0.8018], ["Si", 0.7566, 0.3755, 0.8408], ["O", 0.6082, 0.7877, 0.7139], ["O", 0.0558, 0.9936, 0.8941], ["O", 0.7862, 0.6925, 0.812], ["Si", 0.4347, 0.1905, 0.7036], ["O", 0.814, 0.2508, 0.7373], ["O", 0.8602, 0.9603, 0.6862], ["O", 0.3542, 0.1884, 0.6353], ["Si", 0.3358, 0.3643, 0.9358], ["O", 0.2308, 0.2359, 0.9144], ["O", 0.9327, 0.1753, 0.8289], ["Si", 0.1409, 0.3432, 0.7734], ["O", 0.4655, 0.3331, 0.9305], ["O", 0.4724, 0.742, 0.9121], ["O", 0.3625, 0.2806, 0.7139], ["Si", 0.9743, 0.1753, 0.9441], ["O", 0.3606, 0.6692, 0.964], ["Si", 0.4141, 0.7229, 0.7964], ["O", 0.6896, 0.7896, 0.9629], ["O", 0.7229, 0.9478, 0.9167], ["Si", 0.9651, 0.6717, 0.6647], ["O", 0.8397, 0.1566, 0.638], ["Si", 0.8813, 0.6755, 0.8363], ["Si", 0.8419, 0.142, 0.7554], ["Si", 0.0849, 0.1934, 0.8275], ["O", 0.9822, 0.5555, 0.9544], ["O", 0.8359, 0.3454, 0.8148], ["O", 0.9851, 0.494, 0.7202], ["O", 0.1875, 0.9111, 0.6364], ["Si", 0.6767, 0.7373, 0.8008], ["O", 0.6094, 0.8545, 0.8652], ["O", 0.3254, 0.491, 0.9218], ["Si", 0.9648, 0.8264, 0.8958], ["O", 0.9823, 0.1806, 0.9095], ["O", 0.681, 0.3505, 0.636], ["O", 0.135, 0.2109, 0.8605], ["O", 0.3203, 0.6571, 0.6339], ["Si", 0.4562, 0.8105, 0.6484], ["O", 0.618, 0.0167, 0.9688], ["Si", 0.5817, 0.884, 0.8976], ["O", 0.115, 0.2874, 0.9592], ["Si", 0.9583, 0.9344, 0.6644], ["O", 0.5027, 0.5457, 0.7336], ["O", 0.7281, 0.8873, 0.8161], ["O", 0.4834, 0.8645, 0.8152], ["O", 0.2043, 0.6495, 0.9208], ["O", 0.1154, 0.0668, 0.6649], ["O", 0.8993, 0.9098, 0.6321], ["Si", 0.7099, 0.382, 0.6685], ["O", 0.5763, 0.3097, 0.6887], ["Si", 0.807, 0.1862, 0.8154], ["O", 0.6893, 0.0385, 0.6871], ["O", 0.0661, 0.6745, 0.7668], ["Si", 0.4554, 0.0788, 0.8843], ["O", 0.6785, 0.0871, 0.8365], ["O", 0.0039, 0.2016, 0.7632], ["O", 0.0092, 0.6624, 0.8223], ["Si", 0.4086, 0.3834, 0.7412], ["O", 0.4471, 0.731, 0.7621], ["O", 0.1776, 0.8182, 0.9596], ["Si", 0.1017, 0.1566, 0.8933], ["O", 0.322, 0.161, 0.8203], ["O", 0.3939, 0.7927, 0.6806], ["Si", 0.3397, 0.6381, 0.9309], ["Si", 0.623, 0.9209, 0.8341], ["O", 0.9475, 0.6586, 0.6303], ["O", 0.0387, 0.7462, 0.9104], ["Si", 0.8234, 0.1654, 0.6707], ["Si", 0.1897, 0.4971, 0.6474], ["O", 0.7807, 0.4578, 0.915], ["O", 0.96, 0.2439, 0.6931], ["O", 0.0433, 0.4781, 0.6368], ["O", 0.7373, 0.3326, 0.9657], ["O", 0.2827, 0.1157, 0.9605], ["Si", 0.1008, 0.5813, 0.7453], ["O", 0.3613, 0.3973, 0.9705], ["O", 0.7814, 0.5251, 0.8495], ["O", 0.4652, 0.9472, 0.6347], ["O", 0.4893, 0.3322, 0.7632], ["O", 0.5211, 0.1422, 0.9467], ["Si", 0.2511, 0.0551, 0.6543], ["Si", 0.4299, 0.1633, 0.7636], ["O", 0.3379, 0.0622, 0.6831], ["O", 0.762, 0.5828, 0.9638], ["O", 0.5941, 0.2952, 0.8323], ["O", 0.1121, 0.6927, 0.677], ["O", 0.8221, 0.5383, 0.6776], ["Si", 0.7303, 0.3128, 0.8976], ["Si", 0.1321, 0.7271, 0.7987], ["O", 0.9265, 0.7827, 0.8626], ["O", 0.488, 0.115, 0.7909], ["O", 0.6883, 0.7442, 0.7663], ["O", 0.9342, 0.0107, 0.9535]]}, "structure_after_r2scan": {"lattice_angstrom": [[9.567, 5.524, 0.0], [-9.567, 5.524, 0.0], [0.0, 0.0, 46.902]], "sites_fractional": [["Ga", 0.002, 0.5054, 0.6004], ["Ga", 0.1687, 0.8442, 0.6002], ["Ga", 0.9897, 0.9924, 0.5981], ["Ga", 0.1672, 0.3327, 0.5984], ["Ga", 0.3327, 0.669, 0.5937], ["Ga", 0.3346, 0.1682, 0.5975], ["Ga", 0.5017, 0.5024, 0.5924], ["Ga", 0.6662, 0.8352, 0.6029], ["Ga", 0.4974, 0.9974, 0.5974], ["Ga", 0.6685, 0.3356, 0.598], ["Ga", 0.8493, 0.6701, 0.5993], ["Ga", 0.835, 0.169, 0.5988], ["N", 0.1659, 0.6739, 0.5851], ["N", 0.3363, 0.0041, 0.5835], ["N", 0.1615, 0.1633, 0.5858], ["N", 0.3349, 0.5009, 0.583], ["N", 0.5032, 0.8324, 0.5834], ["N", 0.502, 0.3361, 0.584], ["N", 0.6746, 0.6699, 0.588], ["N", 0.8261, 0.9993, 0.5849], ["N", 0.6664, 0.1671, 0.5857], ["N", 0.8349, 0.498, 0.5841], ["N", 0.0033, 0.8368, 0.5833], ["N", 0.0012, 0.3347, 0.5849], ["Ga", 0.1645, 0.6679, 0.5433], ["Ga", 0.3332, 0.9994, 0.5429], ["Ga", 0.1649, 0.1654, 0.5436], ["Ga", 0.3321, 0.4995, 0.5416], ["Ga", 0.5018, 0.8343, 0.5427], ["Ga", 0.5004, 0.332, 0.5422], ["Ga", 0.6706, 0.6703, 0.5436], ["Ga", 0.8318, 0.9999, 0.5436], ["Ga", 0.6668, 0.1663, 0.5436], ["Ga", 0.8343, 0.4998, 0.5432], ["Ga", 0.0014, 0.8341, 0.5428], ["Ga", 0.9995, 0.3335, 0.5436], ["N", 0.0, 0.5, 0.5292], ["N", 0.1667, 0.8333, 0.5292], ["N", 0.0, 0.0, 0.5292], ["N", 0.1667, 0.3333, 0.5292], ["N", 0.3333, 0.6667, 0.5292], ["N", 0.3333, 0.1667, 0.5292], ["N", 0.5, 0.5, 0.5292], ["N", 0.6667, 0.8333, 0.5292], ["N", 0.5, 0.0, 0.5292], ["N", 0.6667, 0.3333, 0.5292], ["N", 0.8333, 0.6667, 0.5292], ["N", 0.8333, 0.1667, 0.5292], ["Ga", 0.0, 0.5, 0.4875], ["Ga", 0.1667, 0.8333, 0.4875], ["Ga", 0.0, 0.0, 0.4875], ["Ga", 0.1667, 0.3333, 0.4875], ["Ga", 0.3333, 0.6667, 0.4875], ["Ga", 0.3333, 0.1667, 0.4875], ["Ga", 0.5, 0.5, 0.4875], ["Ga", 0.6667, 0.8333, 0.4875], ["Ga", 0.5, 0.0, 0.4875], ["Ga", 0.6667, 0.3333, 0.4875], ["Ga", 0.8333, 0.6667, 0.4875], ["Ga", 0.8333, 0.1667, 0.4875], ["N", 0.1667, 0.6667, 0.4738], ["N", 0.3333, 1.0, 0.4738], ["N", 0.1667, 0.1667, 0.4738], ["N", 0.3333, 0.5, 0.4738], ["N", 0.5, 0.8333, 0.4738], ["N", 0.5, 0.3333, 0.4738], ["N", 0.6667, 0.6667, 0.4738], ["N", 0.8333, 1.0, 0.4738], ["N", 0.6667, 0.1667, 0.4738], ["N", 0.8333, 0.5, 0.4738], ["N", 0.0, 0.8333, 0.4738], ["N", 1.0, 0.3333, 0.4738], ["Ga", 0.1667, 0.6667, 0.4321], ["Ga", 0.3333, 1.0, 0.4321], ["Ga", 0.1667, 0.1667, 0.4321], ["Ga", 0.3333, 0.5, 0.4321], ["Ga", 0.5, 0.8333, 0.4321], ["Ga", 0.5, 0.3333, 0.4321], ["Ga", 0.6667, 0.6667, 0.4321], ["Ga", 0.8333, 1.0, 0.4321], ["Ga", 0.6667, 0.1667, 0.4321], ["Ga", 0.8333, 0.5, 0.4321], ["Ga", 0.0, 0.8333, 0.4321], ["Ga", 1.0, 0.3333, 0.4321], ["N", 0.0, 0.5, 0.4184], ["N", 0.1667, 0.8333, 0.4184], ["N", 0.0, 0.0, 0.4184], ["N", 0.1667, 0.3333, 0.4184], ["N", 0.3333, 0.6667, 0.4184], ["N", 0.3333, 0.1667, 0.4184], ["N", 0.5, 0.5, 0.4184], ["N", 0.6667, 0.8333, 0.4184], ["N", 0.5, 0.0, 0.4184], ["N", 0.6667, 0.3333, 0.4184], ["N", 0.8333, 0.6667, 0.4184], ["N", 0.8333, 0.1667, 0.4184], ["Ga", 0.0, 0.5, 0.3767], ["Ga", 0.1667, 0.8333, 0.3767], ["Ga", 0.0, 0.0, 0.3767], ["Ga", 0.1667, 0.3333, 0.3767], ["Ga", 0.3333, 0.6667, 0.3767], ["Ga", 0.3333, 0.1667, 0.3767], ["Ga", 0.5, 0.5, 0.3767], ["Ga", 0.6667, 0.8333, 0.3767], ["Ga", 0.5, 0.0, 0.3767], ["Ga", 0.6667, 0.3333, 0.3767], ["Ga", 0.8333, 0.6667, 0.3767], ["Ga", 0.8333, 0.1667, 0.3767], ["N", 0.1667, 0.6667, 0.3631], ["N", 0.3333, 1.0, 0.3631], ["N", 0.1667, 0.1667, 0.3631], ["N", 0.3333, 0.5, 0.3631], ["N", 0.5, 0.8333, 0.3631], ["N", 0.5, 0.3333, 0.3631], ["N", 0.6667, 0.6667, 0.3631], ["N", 0.8333, 1.0, 0.3631], ["N", 0.6667, 0.1667, 0.3631], ["N", 0.8333, 0.5, 0.3631], ["N", 0.0, 0.8333, 0.3631], ["N", 1.0, 0.3333, 0.3631], ["H", 0.3333, 1.0, 0.3413], ["H", 0.1667, 0.1667, 0.3413], ["H", 0.3333, 0.5, 0.3413], ["H", 0.5, 0.8333, 0.3413], ["H", 0.6667, 0.6667, 0.3413], ["H", 0.6667, 0.1667, 0.3413], ["H", 0.8333, 0.5, 0.3413], ["H", 0.0, 0.8333, 0.3413], ["H", 1.0, 0.3333, 0.3413], ["Ga", 0.0015, 0.5027, 0.0024], ["Ga", 0.1701, 0.834, 0.9978], ["Ga", 0.9968, 0.0006, 0.9996], ["Ga", 0.1792, 0.3363, 0.9968], ["Ga", 0.3354, 0.6659, 0.0016], ["Ga", 0.3309, 0.1625, 0.998], ["Ga", 0.4884, 0.4925, 0.0001], ["Ga", 0.6623, 0.8303, 0.999], ["Ga", 0.5083, 0.9988, 0.0005], ["Ga", 0.6704, 0.3343, 0.0039], ["Ga", 0.8209, 0.6598, 0.9997], ["Ga", 0.8338, 0.1671, 0.0017], ["N", 0.1671, 0.6682, 0.0134], ["N", 0.3372, 0.9977, 0.0124], ["N", 0.1646, 0.1635, 0.0127], ["N", 0.3289, 0.5, 0.0159], ["N", 0.5012, 0.8314, 0.0147], ["N", 0.4993, 0.329, 0.013], ["N", 0.6573, 0.6595, 0.0139], ["N", 0.8321, 0.9983, 0.0133], ["N", 0.6702, 0.1694, 0.016], ["N", 0.8371, 0.5033, 0.0152], ["N", 0.9962, 0.8312, 0.0103], ["N", 0.0048, 0.3365, 0.0127], ["Ga", 0.1674, 0.6673, 0.0553], ["Ga", 0.3345, 0.0001, 0.0544], ["Ga", 0.1666, 0.1671, 0.0546], ["Ga", 0.3322, 0.4997, 0.056], ["Ga", 0.5006, 0.8332, 0.0556], ["Ga", 0.499, 0.3326, 0.0551], ["Ga", 0.6645, 0.6653, 0.0551], ["Ga", 0.8327, 0.9992, 0.0552], ["Ga", 0.6668, 0.1664, 0.0565], ["Ga", 0.8342, 0.5009, 0.0563], ["Ga", 0.9995, 0.8331, 0.0542], ["Ga", 0.002, 0.3343, 0.0548], ["N", 0.0, 0.5, 0.069], ["N", 0.1667, 0.8333, 0.069], ["N", 0.0, 0.0, 0.069], ["N", 0.1667, 0.3333, 0.069], ["N", 0.3333, 0.6667, 0.069], ["N", 0.3333, 0.1667, 0.069], ["N", 0.5, 0.5, 0.069], ["N", 0.6667, 0.8333, 0.069], ["N", 0.5, 0.0, 0.069], ["N", 0.6667, 0.3333, 0.069], ["N", 0.8333, 0.6667, 0.069], ["N", 0.8333, 0.1667, 0.069], ["Ga", 0.0, 0.5, 0.1107], ["Ga", 0.1667, 0.8333, 0.1107], ["Ga", 0.0, 0.0, 0.1107], ["Ga", 0.1667, 0.3333, 0.1107], ["Ga", 0.3333, 0.6667, 0.1107], ["Ga", 0.3333, 0.1667, 0.1107], ["Ga", 0.5, 0.5, 0.1107], ["Ga", 0.6667, 0.8333, 0.1107], ["Ga", 0.5, 0.0, 0.1107], ["Ga", 0.6667, 0.3333, 0.1107], ["Ga", 0.8333, 0.6667, 0.1107], ["Ga", 0.8333, 0.1667, 0.1107], ["N", 0.1667, 0.6667, 0.1244], ["N", 0.3333, 1.0, 0.1244], ["N", 0.1667, 0.1667, 0.1244], ["N", 0.3333, 0.5, 0.1244], ["N", 0.5, 0.8333, 0.1244], ["N", 0.5, 0.3333, 0.1244], ["N", 0.6667, 0.6667, 0.1244], ["N", 0.8333, 1.0, 0.1244], ["N", 0.6667, 0.1667, 0.1244], ["N", 0.8333, 0.5, 0.1244], ["N", 0.0, 0.8333, 0.1244], ["N", 1.0, 0.3333, 0.1244], ["Ga", 0.1667, 0.6667, 0.1661], ["Ga", 0.3333, 1.0, 0.1661], ["Ga", 0.1667, 0.1667, 0.1661], ["Ga", 0.3333, 0.5, 0.1661], ["Ga", 0.5, 0.8333, 0.1661], ["Ga", 0.5, 0.3333, 0.1661], ["Ga", 0.6667, 0.6667, 0.1661], ["Ga", 0.8333, 1.0, 0.1661], ["Ga", 0.6667, 0.1667, 0.1661], ["Ga", 0.8333, 0.5, 0.1661], ["Ga", 0.0, 0.8333, 0.1661], ["Ga", 1.0, 0.3333, 0.1661], ["N", 0.0, 0.5, 0.1798], ["N", 0.1667, 0.8333, 0.1798], ["N", 0.0, 0.0, 0.1798], ["N", 0.1667, 0.3333, 0.1798], ["N", 0.3333, 0.6667, 0.1798], ["N", 0.3333, 0.1667, 0.1798], ["N", 0.5, 0.5, 0.1798], ["N", 0.6667, 0.8333, 0.1798], ["N", 0.5, 0.0, 0.1798], ["N", 0.6667, 0.3333, 0.1798], ["N", 0.8333, 0.6667, 0.1798], ["N", 0.8333, 0.1667, 0.1798], ["Ga", 0.0, 0.5, 0.2215], ["Ga", 0.1667, 0.8333, 0.2215], ["Ga", 0.0, 0.0, 0.2215], ["Ga", 0.1667, 0.3333, 0.2215], ["Ga", 0.3333, 0.6667, 0.2215], ["Ga", 0.3333, 0.1667, 0.2215], ["Ga", 0.5, 0.5, 0.2215], ["Ga", 0.6667, 0.8333, 0.2215], ["Ga", 0.5, 0.0, 0.2215], ["Ga", 0.6667, 0.3333, 0.2215], ["Ga", 0.8333, 0.6667, 0.2215], ["Ga", 0.8333, 0.1667, 0.2215], ["N", 0.1667, 0.6667, 0.2351], ["N", 0.3333, 1.0, 0.2351], ["N", 0.1667, 0.1667, 0.2351], ["N", 0.3333, 0.5, 0.2351], ["N", 0.5, 0.8333, 0.2351], ["N", 0.5, 0.3333, 0.2351], ["N", 0.6667, 0.6667, 0.2351], ["N", 0.8333, 1.0, 0.2351], ["N", 0.6667, 0.1667, 0.2351], ["N", 0.8333, 0.5, 0.2351], ["N", 0.0, 0.8333, 0.2351], ["N", 1.0, 0.3333, 0.2351], ["H", 0.3333, 1.0, 0.2569], ["H", 0.1667, 0.1667, 0.2569], ["H", 0.3333, 0.5, 0.2569], ["H", 0.5, 0.8333, 0.2569], ["H", 0.6667, 0.6667, 0.2569], ["H", 0.6667, 0.1667, 0.2569], ["H", 0.8333, 0.5, 0.2569], ["H", 0.0, 0.8333, 0.2569], ["H", 1.0, 0.3333, 0.2569], ["Si", 0.9041, 0.3374, 0.7104], ["O", 0.2135, 0.5286, 0.6818], ["Si", 0.1076, 0.6993, 0.9358], ["O", 0.2591, 0.0913, 0.7676], ["O", 0.5932, 0.8018, 0.6401], ["O", 0.1147, 0.4709, 0.7654], ["O", 0.0691, 0.0562, 0.8109], ["O", 0.8147, 0.3326, 0.8689], ["O", 0.5166, 0.9835, 0.8963], ["O", 0.5688, 0.2421, 0.8879], ["O", 0.834, 0.789, 0.9166], ["O", 0.9549, 0.8011, 0.6782], ["Si", 0.4611, 0.1496, 0.8244], ["O", 0.3341, 0.0608, 0.9066], ["O", 0.4667, 0.1267, 0.733], ["Si", 0.3951, 0.1605, 0.9353], ["Si", 0.2389, 0.6821, 0.6917], ["Si", 0.8114, 0.4861, 0.9485], ["O", 0.2737, 0.3701, 0.7559], ["Si", 0.7888, 0.8765, 0.9373], ["O", 0.2152, 0.3786, 0.6359], ["O", 0.2358, 0.6864, 0.7262], ["O", 0.4168, 0.0412, 0.8513], ["O", 0.1741, 0.3324, 0.8073], ["O", 0.7929, 0.006, 0.7376], ["Si", 0.679, 0.1618, 0.9504], ["O", 0.7984, 0.3048, 0.6814], ["Si", 0.5626, 0.7059, 0.7445], ["O", 0.5059, 0.6494, 0.808], ["O", 0.8536, 0.1926, 0.9609], ["O", 0.1907, 0.8936, 0.8033], ["O", 0.7598, 0.118, 0.7847], ["Si", 0.2016, 0.0444, 0.7999], ["Si", 0.7359, 0.9429, 0.7063], ["O", 0.7445, 0.205, 0.9184], ["O", 0.2517, 0.6802, 0.8021], ["Si", 0.7562, 0.3755, 0.841], ["O", 0.611, 0.7897, 0.7144], ["O", 0.0571, 0.9939, 0.8943], ["O", 0.7871, 0.6937, 0.8125], ["Si", 0.4351, 0.1916, 0.7042], ["O", 0.8166, 0.2525, 0.7377], ["O", 0.8625, 0.9624, 0.6865], ["O", 0.3558, 0.1892, 0.6356], ["Si", 0.3366, 0.3633, 0.9358], ["O", 0.2315, 0.2353, 0.9145], ["O", 0.9338, 0.177, 0.8291], ["Si", 0.1435, 0.3458, 0.7738], ["O", 0.4652, 0.3307, 0.9305], ["O", 0.4729, 0.7414, 0.9121], ["O", 0.3638, 0.2824, 0.7145], ["Si", 0.9745, 0.175, 0.9441], ["O", 0.3611, 0.668, 0.9639], ["Si", 0.4161, 0.7259, 0.7966], ["O", 0.6905, 0.7897, 0.9628], ["O", 0.7233, 0.9475, 0.9167], ["Si", 0.9655, 0.6732, 0.6651], ["O", 0.8409, 0.1583, 0.6383], ["Si", 0.8818, 0.6753, 0.8365], ["Si", 0.845, 0.1439, 0.7558], ["Si", 0.0859, 0.1951, 0.8277], ["O", 0.9828, 0.5551, 0.9542], ["O", 0.8359, 0.3462, 0.8151], ["O", 0.9866, 0.4957, 0.7206], ["O", 0.1881, 0.9123, 0.6368], ["Si", 0.6785, 0.7398, 0.8013], ["O", 0.6103, 0.8552, 0.8653], ["O", 0.3264, 0.49, 0.9217], ["Si", 0.9664, 0.8267, 0.896], ["O", 0.9834, 0.1811, 0.9096], ["O", 0.6808, 0.3515, 0.6366], ["O", 0.136, 0.2115, 0.8606], ["O", 0.3215, 0.6587, 0.6343], ["Si", 0.457, 0.8128, 0.6487], ["O", 0.6175, 0.0163, 0.969], ["Si", 0.582, 0.8837, 0.8977], ["O", 0.115, 0.2869, 0.9593], ["Si", 0.9606, 0.9368, 0.6647], ["O", 0.5054, 0.5477, 0.7342], ["O", 0.7303, 0.8899, 0.8164], ["O", 0.4854, 0.8674, 0.8154], ["O", 0.2048, 0.6479, 0.9207], ["O", 0.1175, 0.069, 0.6653], ["O", 0.9016, 0.9122, 0.6325], ["Si", 0.7103, 0.3831, 0.6691], ["O", 0.5769, 0.3109, 0.6893], ["Si", 0.8081, 0.1875, 0.8157], ["O", 0.6914, 0.04, 0.6876], ["O", 0.0676, 0.6762, 0.7671], ["Si", 0.4543, 0.0773, 0.8847], ["O", 0.68, 0.0889, 0.8368], ["O", 0.0069, 0.2041, 0.7636], ["O", 0.0097, 0.6626, 0.8225], ["Si", 0.411, 0.3855, 0.7418], ["O", 0.4496, 0.7337, 0.7624], ["O", 0.1788, 0.8167, 0.9595], ["Si", 0.1025, 0.1567, 0.8934], ["O", 0.3218, 0.1616, 0.8206], ["O", 0.395, 0.7955, 0.6809], ["Si", 0.3404, 0.637, 0.9307], ["Si", 0.6247, 0.923, 0.8344], ["O", 0.9478, 0.6602, 0.6307], ["O", 0.04, 0.746, 0.9104], ["Si", 0.8251, 0.1674, 0.6711], ["Si", 0.1903, 0.4993, 0.6479], ["O", 0.78, 0.4567, 0.9151], ["O", 0.962, 0.2463, 0.6933], ["O", 0.0446, 0.4819, 0.6373], ["O", 0.7373, 0.3326, 0.9658], ["O", 0.2821, 0.1153, 0.9608], ["Si", 0.1026, 0.5834, 0.7456], ["O", 0.3621, 0.3967, 0.9704], ["O", 0.7814, 0.5251, 0.8498], ["O", 0.4656, 0.949, 0.6349], ["O", 0.4906, 0.3333, 0.7638], ["O", 0.5206, 0.1409, 0.9471], ["Si", 0.2526, 0.0565, 0.6547], ["Si", 0.4303, 0.1642, 0.7641], ["O", 0.3383, 0.0635, 0.6836], ["O", 0.7637, 0.5834, 0.9637], ["O", 0.5935, 0.2951, 0.8326], ["O", 0.1127, 0.6948, 0.6773], ["O", 0.8227, 0.5396, 0.678], ["Si", 0.729, 0.3114, 0.8978], ["Si", 0.1331, 0.7283, 0.799], ["O", 0.9278, 0.7827, 0.8628], ["O", 0.4873, 0.1149, 0.7914], ["O", 0.6905, 0.7467, 0.7668], ["O", 0.9345, 0.0104, 0.9533]]}, "definitions": "The barrier for holes is the channel's valence edge less the insulator's, and that for electrons is the insulator's conduction edge less the channel's. By our own rule, the glass's valence edge passes over one filled level for every 20 anions, which in oxides usually puts it 0.2 to 0.7 eV under the highest, and with nitrogen can put it further. Its conduction edge passes over up to as many empty levels that are spread over fewer than ten atoms.", "notes_on_the_results": {"known_limit": "Against 12 measured cases on GaN and SiC, ten of this method's conduction edges were within about 0.8 eV, as often high as low. MgO's was about 3 eV too low, and that of an oxide of Al and Ti 1.5 eV too high. So a change in the barrier for electrons between insulators was no better than predicting none. "}, "run_times": ["r²SCAN and HSE06 on the channel's crystal (4 atoms): 11 s on 16 vCPUs (Intel Xeon).", "melt, quench and vibrations of the glass with PET-MAD, 6 runs (117 atoms): 2,438 to 2,602 s each on 4 vCPUs (AMD EPYC).", "r²SCAN relaxation of the glass in the DFT code, 6 runs (117 atoms): 114 to 294 s each on 16 vCPUs (AMD EPYC, Intel Xeon).", "levels of the glass in the DFT code, once with HSE06 and twice with dielectric-dependent PBE0, 6 runs (117 atoms): 205 to 374 s each on 16 vCPUs (AMD EPYC, Intel Xeon).", "melt and quench of the insulator on the channel with PET-MAD, 10 runs (297 atoms): 925 to 2,233 s each on 16 vCPUs (AMD EPYC, Intel Xeon).", "r²SCAN relaxation of the stack in the DFT code, 10 runs (387 atoms): 253 to 471 s each on 16 vCPUs (AMD EPYC)."]}